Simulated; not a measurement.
{"formula": "CuNbTe2", "space_group": "P2_1/m", "property": "Bader charges", "method": {"name": "r²SCAN, with Bader's analysis of the density", "program": "our DFT code", "known_error": "In our tests on over 100 crystals, our DFT code's and VASP's mean charges of an element differed by 0.01 e in the median, and by about 0.3 e at most, in perchlorates, where our DFT code's match a calculation with all the electrons."}, "notes": ["Sites are numbered by element in the order of the structure's list, and are given only where an element's atoms differ by 0.05 e or more.", "A Bader charge is not an oxidation state: in a salt it's usually smaller, and in an alloy it also counts how the atoms share the space.", "Our own script averages the atoms' charges, and gives any maximum of the density on a bond between two like atoms of a non-metal or metalloid to those atoms.", "Electrons between the atoms, as in an electride, count as an atom's unless the density has a maximum there.", "The values leave out spin–orbit coupling."], "structure": {"cell": {"a": 6.784, "b": 3.851, "c": 7.32, "beta": 108.39}, "sites": [["Cu", "2e", 0.1032, 0.25, 0.0921], ["Nb", "2e", 0.3263, 0.25, 0.506], ["Te", "2e", 0.506, 0.25, 0.2134], ["Te", "2e", 0.9942, 0.25, 0.7089]], "relaxed_in": "r²SCAN", "starting_structure": "a calculated one from the Materials Project"}, "values": {"mean_charges_e": {"Cu": 0.14, "Nb": 1.05, "Te": -0.59}, "charges_of_unlike_sites_e": {"Te1": -0.62, "Te2": -0.57}, "mean_basin_volumes_Å3": {"Cu": 14.4, "Nb": 16.3, "Te": 30.0}}, "ground_state": {"method": "r²SCAN", "program": "our DFT code", "energy_above_hull_meV_per_atom": 24, "magnetic_order": "none"}, "run_times": {"this_property": ["Our DFT code, r²SCAN single point with Bader charges (8 atoms, 490 k-points): 9 s on 16 vCPUs (AMD EPYC)."]}}